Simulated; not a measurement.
{"formula": "La2Pd3InAl4", "space_group": "P-4m2", "property": "relaxed structure and formation energy", "method": {"name": "r²SCAN", "program": "dft", "known_error": "On alloys and other crystals with few anions or none in our tests, it missed measured formation enthalpies by 0.05 eV per atom and volumes by 1.5% on average. Its competing phases and elements may have used any of our builds. Put on one zero, their energies agreed within 0.13 meV per atom in nine of ten, but about one magnetic run in fifty ended in another state."}, "notes": ["A learned potential took the relaxation's first steps, and DFT finished it. No distortion of lower symmetry was looked for, except any that an order of spins or orbitals brings, so the crystal may be unstable against one.", "The hull is built from a list of measured and predicted phases of these elements, in the same method. Most of those were relaxed by a learned potential and then loosely by DFT, which in a few left the potential's cell as it was.", "In our tests the cohesive energies of 22 transition metals missed by 0.4 eV per atom on average, and a compound carries its elements' errors in proportion.", "The states at the Fermi level are averaged over about 0.1 eV.", "A label such as Pd1 counts that element's sites, in the structure's order.", "Our list of phases has no other structure of this formula, so none was compared."], "values": {"formation_energy_eV_per_atom": -0.795, "energy_above_hull_meV_per_atom": 63, "cohesive_energy_eV_per_atom": 4.49, "band_gap_eV": 0.0, "states_at_fermi_level_per_eV_per_atom": 0.59, "unenhanced_sommerfeld_coefficient_mJ_per_K2_per_mol_of_atoms": 1.39, "density_g_per_cm3": 6.6, "volume_Å3_per_atom": 20.62, "magnetic_order": "none", "dimensions_of_bonding": 3, "is_polar": false, "nearest_neighbours_Å": {"Pd–Al": 2.49, "In–Al": 2.7, "La–Al": 3.32}, "neighbours": {"La": "8 Al (4 at 3.32 and 4 at 3.40 Å), 6 Pd (4 at 3.36 and 2 at 3.52 Å) and 2 In at 3.52 Å", "Pd1": "4 Al at 2.70 Å, 4 In at 3.10 Å and 4 La at 3.52 Å [distorted cuboctahedron]", "Pd2": "5 Al (1 at 2.49 and 4 at 2.55 Å) and 4 La at 3.36 Å", "In": "4 Al at 2.70 Å, 4 Pd at 3.10 Å and 4 La at 3.52 Å [distorted cuboctahedron]", "Al1 and Al2": "4 Pd at 2.55 Å, 4 Al at 3.10 Å and 4 La at 3.40 Å", "Al3": "3 Pd (1 at 2.49 and 2 at 2.70 Å), 2 In at 2.70 Å and 4 La at 3.32 Å"}, "lowest_mixture_of_other_formulas": [{"formula": "LaPd2Al3", "space_group": "P6/mmm", "share_of_atoms": 0.8, "formation_energy_eV_per_atom": -0.877, "structure_is_from": "the Materials Project"}, {"formula": "La3PdIn5", "space_group": "P-62m", "share_of_atoms": 0.15, "formation_energy_eV_per_atom": -0.748, "structure_is_by_analogy": true}, {"formula": "LaPdIn", "space_group": "P-62m", "share_of_atoms": 0.05, "formation_energy_eV_per_atom": -0.886, "structure_is_from": "OQMD"}], "energy_above_that_mixture_meV_per_atom": 63}, "structure": {"cell": {"a": 4.386, "c": 10.723}, "sites": [["La", "2g", 0, 0.5, 0.2572], ["Pd", "1a", 0, 0, 0], ["Pd", "2g", 0, 0.5, 0.6215], ["In", "1b", 0.5, 0.5, 0], ["Al", "1c", 0.5, 0.5, 0.5], ["Al", "1d", 0, 0, 0.5], ["Al", "2g", 0, 0.5, 0.8536]], "relaxed_in": "r²SCAN", "before_relaxation": {"source": "a calculated one from the Alexandria database", "space_group": "P-4m2", "cell": {"a": 4.402, "c": 10.753}, "sites": [["La", "2g", 0, 0.5, 0.2574], ["Pd", "1a", 0, 0, 0], ["Pd", "2g", 0, 0.5, 0.6216], ["In", "1b", 0.5, 0.5, 0], ["Al", "1c", 0.5, 0.5, 0.5], ["Al", "1d", 0, 0, 0.5], ["Al", "2g", 0, 0.5, 0.8527]]}}, "notes_on_the_results": {"notes": ["The formation energy is relative to double hcp La, fcc Pd (ferromagnetic in r²SCAN, unlike the real metal; the moments lower that metal by about 10 meV per Pd atom), tetragonal In and fcc Al.", "No lower state came from starting with parallel or opposed spins."]}, "run_times": {"relaxation_and_ground_state": ["The learned potential PET-MAD, first guess at the structure, which DFT may not use (10 atoms): 16 s on 4 vCPUs (AMD EPYC).", "r²SCAN single point, 8 runs (10 atoms): from 10 s (196 k-points, light settings) to 32 s (192 k-points, spin-polarised, light settings) on 4 vCPUs (AMD EPYC), summing to 2.5 min.", "r²SCAN single point, 4 runs (20 atoms, spin-polarised, light settings): from 13 s to 26 s (both of those: 96 k-points) on 16 vCPUs (AMD EPYC), summing to 71 s.", "r²SCAN relaxation, 2 runs (10 atoms): 8 s (196 k-points, 6 steps) and 17 s (432 k-points, 5 steps) on 16 vCPUs (AMD EPYC).", "r²SCAN single point with band energies (10 atoms, 256 k-points, bands at 121 k-points): 17 s on 16 vCPUs (AMD EPYC).", "Together these used 41 vCPU-minutes."]}}